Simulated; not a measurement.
{"formula": "SrRhGa4Ge2", "space_group": "P4/mmm", "property": "orbital make-up of the electronic states", "method": {"name": "r²SCAN, with Löwdin's projections of the states", "program": "our DFT code", "known_error": "In our tests on 61 crystals, our DFT code and VASP agreed within 0.05 eV on a centre and 1 point on a share nine times in ten, but another choice of orbitals often changes a share by 10 to 60% of itself, and typically moves a centre by 0.1 eV, or by 0.3 for an early metal's d and 0.7 for a metal's p."}, "notes": ["Our DFT code projects the states on free atoms' orbitals, made orthogonal by Löwdin's method, and our own script averages over energy, so counts and shares are approximate.", "A shell's centre is the mean energy of the middle 80% of its filled states, over all its element's atoms, and its marks are the means around their 10% and 90% points. Its count includes its share of the bonds, so a formally empty shell has one too.", "Energies are from the Fermi level, and states are counted down to −12 eV, or −17 for Ga 4s, Ga 4p, Ge 4s and Ge 4p. A shell may have gaps between its marks, so its centre is a mean and needn't be a level. Weight in a distant band can pull a mark far out, and the centre too.", "Densities of states are of both spins, and are converged to about 5%, except beside narrow peaks and in dips. Those at the Fermi level are averaged over about 0.1 eV, so beside a steep edge they take in its tail.", "The rest of the states lies in shells that aren't named, such as most elements' outer s, or in no orbital, as between the atoms. Most metals' empty p shells aren't projected on, so their neighbours' counts and shares take in part of that weight.", "The empty d shell of Sr is projected on for the shares, and not for the counts.", "The d shell of Sr is wide enough to take in part of the neighbours' states, so its weight at the Fermi level can be too high."], "values": {"filled_shells": {"Rh 4d": {"electrons_per_atom": 8.4, "centre_eV": -2.89, "lower_mark_eV": -5.0, "upper_mark_eV": -1.5}, "Ga 4s": {"electrons_per_atom": 1.1, "centre_eV": -6.59, "lower_mark_eV": -10.3, "upper_mark_eV": -1.8}, "Ga 4p": {"electrons_per_atom": 2.0, "centre_eV": -4.03, "lower_mark_eV": -9.4, "upper_mark_eV": -0.9}, "Ge 4s": {"electrons_per_atom": 1.4, "centre_eV": -8.9, "lower_mark_eV": -11.3, "upper_mark_eV": -3.7}, "Ge 4p": {"electrons_per_atom": 3.1, "centre_eV": -3.48, "lower_mark_eV": -7.8, "upper_mark_eV": -0.9}}, "states_at_the_fermi_level_per_eV_per_atom": 0.23, "mean_states_per_eV_per_atom_in_ranges_from_the_fermi_level": {"−1.5 to 0 eV": 0.33, "−0.3 to 0 eV": 0.28, "0 to 0.3 eV": 0.25, "0 to 1.5 eV": 0.33}, "shares_at_the_fermi_level_percent": {"Ga 4p": 39, "Ge 4p": 20, "Ga 4s": 16, "Rh 4d": 10, "Sr 4d": 7, "Ge 4s": 3, "the rest": 4}, "states_at_the_fermi_level_per_eV_per_atom_of_its_element": {"Sr 4d": 0.13, "Rh 4d": 0.17, "Ga 4s": 0.075, "Ga 4p": 0.18, "Ge 4s": 0.025, "Ge 4p": 0.19}}, "structure": {"cell": {"a": 4.308, "c": 8.326}, "sites": [["Sr", "1a", 0, 0, 0], ["Rh", "1b", 0, 0, 0.5], ["Ga", "4i", 0, 0.5, 0.3365], ["Ge", "2h", 0.5, 0.5, 0.1495]], "relaxed_in": "r²SCAN", "starting_structure": "a calculated one, made by putting other elements into a structure from the Materials Project or the Crystallography Open Database and relaxing it with the learned potential PET-OMat"}, "ground_state": {"method": "r²SCAN", "program": "our DFT code", "energy_above_hull_meV_per_atom": 27, "magnetic_order": "none"}, "notes_on_the_results": {"notes": ["Within 1.5 eV of the Fermi level the density of states, per eV and atom and averaged over about 0.1 eV, is highest (0.52) at the lower end of that range. Within 1.5 eV of the Fermi level it is lowest (0.19) at +0.50 eV."]}, "run_times": {"this_property": ["Our DFT code, r²SCAN single point with density of states, 2 runs (8 atoms, 320 k-points, 1,800-point k-mesh for the density of states): 12 s each on 16 vCPUs (AMD EPYC).", "Of these, the runs added for the analysis of the shells (methods run: r²SCAN) used 3.2 vCPU-minutes.", "Of these, the runs added for the analysis of the Fermi level (methods run: r²SCAN) used 3.2 vCPU-minutes.", "A calculation may also rest on runs that weren't added for it."]}}